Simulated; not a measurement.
{"formula": "C12H14CoN4O6", "space_group": "P-1", "property": "effective masses", "method": {"name": "r²SCAN+rVV10 without spin–orbit coupling or phonons, as the bare bands' conductivity masses, averaged over each edge's carriers at 300 K", "program": "The DFT code and BoltzTraP2 26.3.1"}, "notes": ["A carrier's mass is the harmonic mean over directions.", "The distance to the next band is the least at one k-point, among the states within 0.1 eV of the edge.", "A density-of-states mass is that of one band with both spins which would hold as many carriers.", "The moments are held in their order, which a real crystal may have lost at 300 K. Another order, even of nearly the same energy, can halve or double a heavy mass.", "Values are capped at 50 mₑ. A heavier mass is only rough, and the interpolation's noise can make it far too light.", "Coordinates of k are in the reciprocal axes of the conventional cell.", "The remaining notes are on the crystal's structure and ground state.", "Without a U, the gap in r²SCAN+rVV10 of a compound with moments on an open d shell can be several times too narrow.", "r²SCAN+rVV10 can choose the wrong magnetic order, or give one to a crystal that really has none."], "caution": "Some of these results are doubtful; see the notes after them.", "values": {"electron_mass_mₑ": 1.7, "electron_masses_by_direction_mₑ": {"at 28° from a": 0.92, "at 16° from [101]": 2.1, "at 18° from the normal to the ac plane": 4.4}, "electron_density_of_states_mass_mₑ": 1.7, "effective_density_of_conduction_states_at_300_K_per_cm3": 5.7e+19, "conduction_bottom_at": "zone-boundary point k = (0.5, −0.5, 0)", "distance_to_the_next_conduction_band_of_its_spin_eV": 0.12, "distance_to_the_conduction_bottom_of_the_other_spin_eV": 0.01, "hole_mass_mₑ": "over 50", "hole_masses_by_direction_mₑ": {"at 15° from b": "over 50", "at 29° from the normal to the bc plane": "over 50", "at 18° from the normal to the ab plane": "over 50"}, "hole_density_of_states_mass_mₑ": 14, "effective_density_of_valence_states_at_300_K_per_cm3": 1.3e+21, "valence_top_at": "zone-boundary point k = (0.5, −0.5, 0)", "distance_to_the_next_valence_band_of_its_spin_eV": 0.1, "distance_to_the_valence_top_of_the_other_spin_eV": 0.17}, "structure": {"cell": {"a": 4.995, "b": 6.274, "c": 12.12, "alpha": 104.42, "beta": 90.32, "gamma": 112.39}, "sites": [["Co", "1a", 0, 0, 0], ["C", "2i", 0.007, 0.1114, 0.7834], ["C", "2i", 0.0474, 0.1109, 0.6702], ["C", "2i", 0.1484, 0.7519, 0.1442], ["C", "2i", 0.2216, 0.8437, 0.7691], ["C", "2i", 0.2596, 0.8428, 0.6548], ["C", "2i", 0.3939, 0.6882, 0.5837], ["O", "2i", 0.1708, 0.7733, 0.0422], ["O", "2i", 0.2485, 0.6339, 0.1874], ["O", "2i", 0.3916, 0.2907, 0.0712], ["N", "2i", 0.0973, 0.9775, 0.8326], ["N", "2i", 0.1728, 0.978, 0.6058], ["H", "2i", 0.03, 0.7835, 0.3699], ["H", "2i", 0.2971, 0.7384, 0.8098], ["H", "2i", 0.2246, 0.5258, 0.5285], ["H", "2i", 0.3659, 0.4415, 0.1072], ["H", "2i", 0.5354, 0.7824, 0.5279], ["H", "2i", 0.4838, 0.3683, 0.3629], ["H", "2i", 0.5587, 0.3134, 0.0267]], "relaxed_in": "r²SCAN+rVV10", "starting_structure": "a measured one from the Crystallography Open Database"}, "ground_state": {"method": "r²SCAN+rVV10", "program": "dft", "energy_above_hull_meV_per_atom": 177, "magnetic_order": "ferromagnetic", "kind_of_order_is_decided_in_this_method": false}, "notes_on_the_results": {"notes": ["Holes, whose edge lies at the zone-boundary point k = (0.5, −0.5, 0): 72 mₑ at 15° from b, 200 at 29° from the normal to the bc plane and 560 at 18° from the normal to the ab plane, with a harmonic mean of 150. Their density-of-states mass, that of one band with both spins which would hold as many carriers as all their valleys do, is 14.3 mₑ. At the edge's own wavevector, the next band of its spin lies 0.16 eV lower. Among the states within 0.1 eV of the edge, that vertical distance falls to about 0.10 eV. The other spin's edge lies about 0.17 eV lower.", "The gap of these bands, 1.48 eV, is well under HSE06's, 3.17, but HSE06 can overstate the gaps of such compounds, so either may be the nearer.", "The remaining notes are on the crystal's structure and ground state.", "Its volume ends 8% smaller than in the measured structure from which it began. The calculation leaves out thermal and zero-point expansion.", "The magnetic order is undecided, since the lowest states are too close to rank with confidence.", "With one of its ions in another spin state, the crystal lies about as low, and the real one may be in that state."], "on_the_method": {"known_error": "We have no test on magnets or on crystals of molecules or on bands as narrow as its holes', whose masses depend strongly on the functional, and whose real carriers often hop as small polarons."}}, "run_times": {"this_property": ["r²SCAN+rVV10 single point with band energies, 5 runs (37 atoms, 144 k-points, spin-polarised): from 54 s (bands at 99 k-points) to 92 s (bands at 320 k-points) on 16 vCPUs (AMD EPYC), summing to 5.9 min.", "BoltzTraP2, band interpolation and Boltzmann transport (37 atoms, 8 bands, 618 irreducible k-points): 10 s on 4 vCPUs (Intel Xeon).", "Together these used 95 vCPU-minutes."]}}